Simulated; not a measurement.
{"formula": "RbCaF3", "space_group": "Pm-3m", "property": "spin–orbit splittings at the band edges", "method": {"name": "r²SCAN with spin–orbit coupling", "program": "dft", "known_error": "In our tests on 11 semiconductors with no atom heavier than tellurium, r²SCAN's split-off energies were typically 5% under the measured ones (in Carrier and Wei, arXiv:cond-mat/0403409), while its gaps are usually too narrow, and its spin splittings have had only one test against measurement (Sakano et al., arXiv:1205.3005)."}, "notes": ["The bands, and so the gap, were made self-consistent with spin–orbit coupling, with no atom moved.", "The crystal has an inversion, which with time reversal keeps every level twofold, so no band's spins are split.", "The remaining notes are on the crystal's structure and ground state.", "The gap of a halide in r²SCAN is typically 25 to 35% too narrow, by our tests."], "structure": {"cell": {"a": 4.45}, "sites": [["Rb", "1a", 0, 0, 0], ["Ca", "1b", 0.5, 0.5, 0.5], ["F", "3c", 0, 0.5, 0.5]], "relaxed_in": "r²SCAN", "starting_structure": "a measured one from the Crystallography Open Database"}, "values": {"r²SCAN_gap_without_the_coupling_eV": 7.44, "r²SCAN_gap_with_the_coupling_eV": 7.43, "valence_top_at": "R", "conduction_bottom_at": "Γ", "valence_split_off_energy_eV": 0.031, "valence_spin_splitting_meV": 0, "valence_spin_splitting_coefficient_α_eV_Å": 0, "conduction_spin_splitting_meV": 0, "conduction_spin_splitting_coefficient_α_eV_Å": 0}, "measured": ["Measured: band gap 10.9 eV."], "ground_state": {"method": "r²SCAN", "program": "dft", "energy_above_hull_meV_per_atom": 0, "magnetic_order": "none"}, "notes_on_the_results": {"notes": ["Without the coupling, the valence edge at R is a threefold level. With it, the edge there is fourfold, counting spins, and a twofold level lies 31 meV lower, which is the split-off energy.", "Without the coupling, the conduction edge isn't a threefold level that lies clear of the other bands, so it gets no split-off energy."]}, "run_times": {"this_property": ["r²SCAN+SOC single point with band energies (5 atoms, 5×5×5 k-mesh, with a search for the band edges over many further k-points): 4 s on 16 vCPUs (AMD EPYC)."]}}